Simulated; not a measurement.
{"material": "an amorphous solid of 55.4% SiO₂, 44.6% CaO by moles", "nominal_atomic_percent": {"Ca": 17.46, "O": 60.85, "Si": 21.69}, "how_its_cells_were_made": "The learned potential PET-MAD-S 1.6 cooled 6 melts of about 101 atoms (starting temperature 3500 to 4000 K) at 78 to 87 K/ps, with its pressure corrected to DFT's, to 45% of their starting temperature, and then to 300 K in a few ps. VASP, in r²SCAN+rVV10 without spin, then relaxed each glass's atoms and volume at 0 K. Springs kept the hot anions from pairing. So fast a quench leaves more disorder than a real glass has, and the composition may really crystallise or unmix.", "cell": "Number 4 of 6. One cell's values scatter about the glass's.", "atoms_in_the_cell": {"Ca": 18, "O": 62, "Si": 22}, "structure": {"method": "A learned potential's quench, last relaxed in r²SCAN+rVV10 by our DFT code.", "cubic_cell_side_angstrom": 11.186, "positions_angstrom": {"Ca": [[3.32, 1.59, 3.15], [10.16, 9.06, 4.93], [6.74, 11.18, 0.85], [7.31, 2.86, 2.97], [0.75, 6.79, 1.21], [9.85, 9.7, 0.54], [2.37, 7.25, 5.42], [5.51, 8.2, 10.92], [10.83, 3.72, 8.01], [2.96, 10.92, 6.51], [4.51, 8.61, 2.84], [6.89, 6.28, 2.54], [10.64, 1.26, 4.61], [7.3, 2.04, 9.4], [6.79, 5.46, 8.15], [8.78, 6.04, 5.1], [3.22, 5.66, 8.9], [5.13, 3.0, 5.98]], "O": [[6.58, 4.28, 9.97], [2.23, 4.85, 4.94], [7.56, 0.14, 7.84], [6.41, 9.73, 3.94], [4.96, 5.23, 6.64], [5.89, 1.92, 11.19], [5.07, 7.24, 8.81], [2.41, 10.51, 10.62], [6.76, 9.91, 10.03], [6.58, 0.72, 5.51], [3.97, 2.36, 9.46], [11.04, 4.8, 4.1], [2.36, 10.8, 2.11], [2.36, 8.52, 3.5], [6.65, 8.43, 1.8], [10.88, 2.39, 11.12], [7.91, 5.97, 0.22], [10.12, 4.93, 10.24], [10.09, 7.44, 0.07], [2.25, 7.21, 7.74], [4.71, 6.58, 1.22], [6.8, 3.12, 7.51], [1.74, 1.12, 8.7], [8.8, 1.96, 6.26], [10.76, 4.52, 1.51], [6.65, 8.85, 7.55], [4.31, 3.53, 3.87], [4.15, 9.72, 7.86], [4.53, 10.01, 0.91], [11.01, 7.69, 8.54], [8.51, 3.41, 0.41], [8.97, 9.3, 8.68], [6.65, 6.51, 4.89], [0.32, 3.06, 6.03], [8.76, 0.59, 10.95], [3.39, 1.95, 6.93], [0.42, 8.98, 1.82], [2.48, 6.1, 11.08], [4.22, 11.11, 4.59], [6.38, 4.33, 1.58], [8.44, 10.32, 2.21], [1.37, 9.79, 8.37], [5.95, 0.99, 2.94], [9.64, 2.04, 8.92], [2.75, 5.18, 2.34], [1.98, 3.78, 8.44], [8.88, 4.59, 6.93], [3.48, 1.39, 0.74], [11.1, 11.14, 10.16], [1.43, 2.58, 3.76], [9.28, 7.64, 6.54], [9.64, 2.64, 3.15], [7.21, 3.67, 5.02], [8.7, 5.09, 3.03], [0.83, 8.65, 6.17], [3.99, 3.98, 0.32], [0.59, 10.54, 4.03], [8.65, 6.74, 9.03], [8.59, 8.03, 3.61], [4.65, 7.78, 6.16], [9.07, 10.78, 5.56], [4.21, 6.23, 4.21]], "Si": [[10.03, 1.24, 10.24], [1.09, 8.31, 7.73], [4.41, 2.47, 11.02], [1.37, 10.95, 9.47], [7.64, 9.13, 2.92], [10.09, 3.76, 0.23], [5.24, 6.36, 5.54], [5.79, 0.04, 4.23], [7.42, 9.85, 8.58], [9.24, 6.34, 10.52], [7.19, 4.44, 0.23], [3.24, 10.94, 0.74], [8.02, 0.51, 6.3], [3.42, 4.83, 3.78], [5.04, 8.43, 7.67], [9.46, 7.87, 8.09], [0.99, 3.74, 4.76], [3.57, 5.47, 0.9], [1.38, 9.69, 2.91], [2.76, 2.39, 8.34], [10.0, 4.19, 2.98], [7.96, 3.37, 6.4]]}}, "density": {"method": "The volume that VASP's r²SCAN+rVV10 gave after the learned potential's quench.", "known_error": "It was 4% from the measured density (root mean square) in 45 oxide glasses and dense films.", "g_per_cm3": 2.77}, "thermal_conductivity": {"method": "Calculated by the harmonic theory of Allen and Feldman, in r²SCAN+rVV10 without spin, by our plane-wave PAW DFT code. That relaxed the cell's atoms again at its volume, to 0.003 eV/Å, and found its force constants by perturbation theory, at 500 eV and Γ. They were interpolated to 4×4×4 wavevectors, with the long-ranged forces of the Born charges. A mode's diffusivity sums its couplings to the others by the heat flux, and we gave that sum's delta function a Gaussian's standard deviation of 1.2 meV, which is four spacings of the lower half of the modes. The modes have Bose–Einstein statistics, and the structure is frozen at every temperature. Anharmonicity, the long free paths of sound waves, any electrons' heat and a film's interfaces are left out.", "known_error": "It usually reads low, and it failed its check on films. For about 55 bulk oxide glasses at room temperature, it gave a median 0.8 of the measured value, and 0.65 to 1.1 for eight in ten. About a quarter of those were measured as diffusivities, which we multiplied by our own heat capacities. For 19 oxide and nitride films the median was 0.8 too, but that range was 0.5 to 1.6, and it predicted the changes between one laboratory's films no better than assuming none. In–Zn and In–Ga–Zn oxides read 0.45 to 0.75, and no oxide of Hf or Zr could be checked. Other temperatures are nearly unchecked, and the cold values can be much lower still, as Si₃N₄'s was at 100 K.", "at_300_k_w_per_m_k": 0.824, "along_x_y_and_z_at_300_k_w_per_m_k": [0.795, 0.836, 0.842], "by_temperature_w_per_m_k": {"100 K": 0.455, "150 K": 0.611, "200 K": 0.71, "250 K": 0.777, "300 K": 0.824, "400 K": 0.887, "500 K": 0.924, "600 K": 0.949}}, "dielectric_response": {"method": "Perturbation theory in r²SCAN+rVV10 by our DFT code, on a shifted 2×2×2 mesh, with the ions' part from the harmonic modes at Γ. One soft mode can dominate that part in a cell.", "known_error": "These weren't themselves checked against measurements. In 356 oxide cells both constants were a median 2% above those of a method in VASP, whose static constant erred by about 25% against measured oxides. That one was 1.6 to 1.8 times too high for five of nine films with much La or Zr, and only 0.4 to 0.6 of the four highest measured constants, those of Nb₂O₅, SrTa₂O₆, LaLuO₃ and a bismuth borate.", "electronic_dielectric_constant": 2.64, "static_dielectric_constant": 8.19, "mean_born_charges_e": {"Ca": 2.36, "O": -1.77, "Si": 3.07}}, "run_times": ["r²SCAN+rVV10 relaxation, perturbation theory with a field and Allen–Feldman sums in our DFT code (102 atoms): 526 s on 16 vCPUs (AMD EPYC)."]}